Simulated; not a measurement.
{"material": "amorphous SiO₂/largely crystalline HfO₂ with an oxide layer of 75% Tc and 25% Be", "family": "dipole layers between amorphous silica and largely crystalline hafnia", "design": {"dopant": "Be", "codopant": "Tc", "share": 75}, "added_cations_1e14_per_cm2": {"Be": 1.81, "Tc": 5.44}, "method": "Learned potentials made this structure. NEP89 quenched the two films, and PET-MAD relaxed them, and then, with every mass set to 25 u, melted the middle of the stack at 5000 K, held it at 3200 K for 4.5 ps, cooled it to 1400 K in 9 ps and then to 100 K, and relaxed it. r²SCAN at 500 eV (PAW, Γ point, dipole correction) then relaxed it for up to 12 steps, towards 0.12 eV/Å. Atoms tagged 0 stayed where the potentials put them, and those tagged 2 moved as one body. The undoped stacks' and crystalline oxides' values were calculated beforehand in the DFT code, with the same PAW files. A threshold shift is the vacuum step of a blank, which is the same stack with a layer of HfO₂, less this stack's. In trials with Tc alone, no chain of bonds joined the silica to the hafnia in 8 of 11 cells. The shift of such a cell is that of two separate faces with the oxide between them, and not of a bonded gate stack.", "check_against_measurements": "This method missed its check: for six elements, differences between mean shifts were 0.32 V off, where 0.25 was allowed and predicting no change gives 0.44. That supports a large change's direction, and not its size. The other quantities are unchecked. No measured shift was compared for Be. No measured shift was compared for Tc.", "limits": "There is no silicon channel, gate metal or fixed charge, and the layer was put at the interface by hand. The potentials have no explicit long-range electrostatics. PET-MAD's energies favour large dipoles more than r²SCAN's do, so it probably exaggerates differences between layers. The slab's free faces can set its gap. The melt's height is fixed by an assumed volume for each oxide, which the added thickness mostly repeats.", "note": "This is one small glass. Its step scatters from glass to glass by 0.6 to 1.2 V, depending on the layer, so only the mean of many is a prediction. A state's shares are as the DFT code divides it among the atoms, and another division would give other shares.", "zero_of_the_shifts": "The blank only adds HfO₂ to HfO₂, which should shift nothing, yet its vacuum step lies 0.26 ± 0.05 V from that of the stack with no layer, for an unknown cause. So the zero of these shifts is unsure by about that much, and those from the blank were mostly more negative than the measured ones.", "left_out_of_the_mean_because": "the gap was under 0.2 eV", "r2SCAN": {"vacuum_step_hafnia_less_silica_eV": -2.668, "slab_gap_eV": 0.007, "highest_filled_state_shares": {"O": 0.94, "Si": 0.03, "Hf": 0.0, "Tc": 0.02, "Be": 0.0}, "lowest_empty_state_shares": {"O": 0.46, "Si": 0.0, "Hf": 0.03, "Tc": 0.51, "Be": 0.0}, "threshold_shift_V": 1.08, "largest_force_left_eV_per_angstrom": 0.092, "dopants": {"Be": {"effective_coordination_number": 2.69, "oxygen_bond_angstrom": 1.524, "share_of_its_oxygens_on_Si": 0.17, "share_of_its_oxygens_on_Hf": 0.67}, "Tc": {"effective_coordination_number": 3.94, "oxygen_bond_angstrom": 1.739, "share_of_its_oxygens_on_Si": 0.0, "share_of_its_oxygens_on_Hf": 0.65}}, "Si_O_Si_bridges": 47, "oxygens_on_one_Si": 2, "O_O_bonds": 0}, "structure_from_the_learned_potentials": {"cell_angstrom": [10.5, 10.5, 31.0], "elements": "O Si O O Si O O O O O O O Si Si O O Si Si O O Si O O O O O O Si Si O Si Si O Si Si Si O Si O O O Si Si O O O O O Si Si O O Si Si O O O O O O Si O O O O Si O O O O Si O O O O Hf O O Hf O O O O O O O Hf O O O O O O Hf O O O O Hf O O O Hf Hf O O Hf Hf O O O O O O O O Hf O Hf O Hf Hf O Hf O Hf O Hf O Hf Hf O Hf O O Hf O Hf Hf O O Hf O Hf Tc O O O O O O O Be O Tc O O Tc O O O Tc O O O O O O O Be O Tc O O Tc", "tags": "1110101000100111000001001001111110110001010111110001001000010100101100101222221122111122212121221122121111222111111212221222212121112121222112111111111111111111111111111111111", "positions_angstrom": [[2.264, 5.515, 9.965], [1.948, 7.949, 11.897], [10.224, 1.948, 10.944], [10.174, 3.996, 5.141], [5.985, 1.598, 11.685], [6.128, 1.006, 5.618], [5.659, 1.551, 10.091], [4.032, 7.667, 8.242], [0.287, 7.834, 7.456], [8.171, 8.088, 7.806], [5.241, 0.268, 12.313], [9.475, 1.37, 5.532], [5.433, 10.312, 6.513], [3.102, 4.282, 9.438], [9.808, 8.405, 9.769], [9.005, 10.142, 11.462], [9.619, 8.668, 8.206], [2.504, 10.096, 6.774], [2.319, 4.42, 5.519], [2.261, 8.677, 5.972], [0.765, 8.012, 5.912], [6.839, 7.044, 9.831], [1.303, 0.606, 6.401], [10.314, 9.224, 5.301], [8.351, 7.555, 11.86], [5.412, 8.695, 6.195], [7.575, 3.194, 5.442], [2.146, 4.95, 12.871], [4.649, 9.319, 11.817], [4.578, 4.24, 10.174], [6.816, 7.066, 11.448], [8.795, 1.146, 10.909], [10.187, 4.179, 9.737], [4.936, 7.294, 6.938], [5.035, 4.456, 11.722], [0.685, 3.266, 10.634], [6.409, 2.52, 7.745], [6.594, 1.3, 8.806], [6.242, 6.45, 7.385], [2.085, 2.978, 9.801], [8.523, 5.543, 8.364], [9.511, 8.62, 11.347], [10.264, 0.127, 6.185], [8.113, 1.159, 9.408], [1.12, 4.0, 12.009], [3.212, 8.859, 12.503], [6.244, 5.58, 11.886], [5.784, 8.171, 12.056], [9.132, 2.937, 5.849], [0.816, 5.0, 5.773], [6.099, 10.469, 7.996], [2.216, 8.027, 10.285], [6.217, 2.586, 6.12], [9.75, 4.507, 8.238], [1.846, 6.536, 12.677], [9.269, 3.171, 7.453], [0.504, 5.069, 7.371], [4.152, 6.164, 6.061], [0.719, 6.55, 5.208], [4.393, 9.407, 10.214], [3.755, 4.588, 6.292], [3.739, 4.855, 12.571], [2.544, 9.824, 8.366], [3.454, 4.271, 7.856], [0.434, 8.532, 12.128], [7.463, 6.754, 8.378], [5.471, 2.995, 12.303], [7.605, 1.677, 11.892], [3.888, 0.28, 6.372], [4.923, 3.544, 5.793], [3.286, 8.689, 9.273], [9.679, 10.195, 7.648], [3.678, 0.806, 22.008], [2.684, 2.462, 23.839], [10.458, 2.454, 24.034], [4.088, 7.703, 24.33], [2.716, 0.705, 25.79], [7.968, 0.706, 25.791], [7.806, 5.893, 21.747], [1.328, 4.227, 21.844], [10.452, 5.95, 24.039], [7.962, 4.204, 25.805], [6.53, 4.518, 21.045], [3.161, 2.4, 19.9], [3.163, 4.55, 18.784], [8.993, 6.051, 20.127], [9.335, 4.201, 24.33], [2.712, 4.202, 25.8], [0.278, 0.699, 25.849], [9.08, 7.645, 22.206], [2.676, 5.948, 23.842], [6.574, 7.522, 21.442], [7.926, 5.948, 23.844], [4.721, 4.065, 20.281], [7.935, 2.464, 23.844], [10.459, 9.448, 24.031], [4.118, 5.709, 16.388], [2.696, 3.168, 16.757], [1.426, 2.453, 25.422], [7.965, 7.701, 25.795], [5.628, 9.457, 18.9], [5.524, 7.708, 25.859], [5.808, 10.288, 17.1], [2.893, 0.415, 16.293], [3.432, 9.441, 20.155], [9.197, 4.455, 22.229], [4.088, 4.205, 24.329], [6.677, 2.456, 25.427], [5.205, 9.453, 24.038], [7.663, 8.82, 17.228], [5.872, 2.26, 20.285], [8.403, 3.841, 16.962], [5.875, 3.95, 18.25], [0.622, 3.742, 18.394], [1.262, 7.716, 21.859], [0.274, 7.702, 25.854], [4.706, 0.6, 20.068], [5.528, 0.705, 25.852], [9.34, 7.699, 24.327], [5.521, 4.204, 25.858], [7.644, 9.267, 21.773], [4.094, 0.706, 24.326], [2.713, 7.701, 25.797], [6.672, 5.954, 25.43], [5.209, 2.457, 24.037], [10.153, 4.246, 20.474], [5.202, 5.956, 24.043], [4.911, 7.98, 20.319], [2.683, 9.452, 23.841], [2.426, 5.983, 21.679], [2.332, 9.474, 21.802], [1.819, 9.17, 16.34], [1.425, 9.449, 25.422], [8.966, 0.577, 21.986], [7.935, 9.452, 23.842], [2.174, 2.362, 21.839], [0.271, 4.2, 25.856], [9.345, 0.701, 24.324], [6.675, 9.453, 25.424], [1.487, 6.113, 16.943], [6.985, 1.433, 17.179], [1.421, 5.948, 25.426], [3.452, 7.435, 18.409], [10.297, 7.625, 20.39], [3.014, 5.973, 17.62], [2.164, 1.604, 15.003], [9.823, 10.248, 16.645], [9.513, 0.958, 19.108], [8.894, 9.271, 20.249], [1.608, 1.156, 17.988], [0.528, 2.247, 20.519], [1.963, 4.399, 14.376], [2.165, 3.114, 15.037], [4.257, 0.848, 17.932], [2.045, 2.823, 18.329], [10.398, 8.004, 18.254], [3.82, 3.994, 22.067], [10.126, 0.487, 20.566], [4.612, 10.406, 15.564], [4.144, 6.051, 20.514], [5.909, 9.998, 21.263], [6.65, 7.406, 17.208], [7.333, 6.205, 16.27], [6.183, 6.817, 18.784], [0.804, 9.636, 20.207], [5.294, 8.096, 16.417], [8.563, 3.221, 19.926], [6.121, 3.522, 15.533], [3.811, 7.861, 22.179], [7.189, 3.134, 20.472], [1.093, 0.61, 22.124], [0.108, 8.773, 16.69], [1.051, 5.982, 20.097], [9.959, 7.815, 15.492], [6.856, 3.215, 17.002]]}, "structure_after_r2SCAN": {"cell_angstrom": [10.5, 10.5, 31.0], "elements": "O Si O O Si O O O O O O O Si Si O O Si Si O O Si O O O O O O Si Si O Si Si O Si Si Si O Si O O O Si Si O O O O O Si Si O O Si Si O O O O O O Si O O O O Si O O O O Si O O O O Hf O O Hf O O O O O O O Hf O O O O O O Hf O O O O Hf O O O Hf Hf O O Hf Hf O O O O O O O O Hf O Hf O Hf Hf O Hf O Hf O Hf O Hf Hf O Hf O O Hf O Hf Hf O O Hf O Hf Tc O O O O O O O Be O Tc O O Tc O O O Tc O O O O O O O Be O Tc O O Tc", "tags": "1110101000100111000001001001111110110001010111110001001000010100101100101222221122111122212121221122121111222111111212221222212121112121222112111111111111111111111111111111111", "positions_angstrom": [[2.168, 5.504, 9.921], [1.947, 8.045, 11.861], [10.211, 1.981, 10.979], [10.174, 3.996, 5.141], [5.974, 1.652, 11.67], [6.128, 1.006, 5.618], [5.65, 1.591, 10.082], [4.032, 7.667, 8.242], [0.287, 7.834, 7.456], [8.171, 8.088, 7.806], [5.247, 0.316, 12.302], [9.475, 1.37, 5.532], [5.433, 10.312, 6.513], [3.103, 4.299, 9.422], [9.806, 8.44, 9.776], [8.965, 10.179, 11.484], [9.619, 8.668, 8.206], [2.504, 10.096, 6.774], [2.319, 4.42, 5.519], [2.261, 8.677, 5.972], [0.765, 8.012, 5.912], [6.844, 7.054, 9.837], [1.303, 0.606, 6.401], [10.314, 9.224, 5.301], [8.353, 7.596, 11.87], [5.412, 8.695, 6.195], [7.575, 3.194, 5.442], [2.108, 5.06, 12.855], [4.658, 9.372, 11.791], [4.552, 4.348, 10.189], [6.819, 7.108, 11.448], [8.781, 1.181, 10.916], [10.183, 4.2, 9.749], [4.936, 7.294, 6.938], [5.014, 4.522, 11.741], [0.662, 3.302, 10.667], [6.409, 2.52, 7.745], [6.594, 1.3, 8.806], [6.242, 6.45, 7.385], [2.081, 3.034, 9.844], [8.523, 5.543, 8.364], [9.502, 8.67, 11.343], [10.264, 0.127, 6.185], [8.106, 1.165, 9.42], [1.101, 4.051, 12.035], [3.208, 8.946, 12.47], [6.223, 5.638, 11.914], [5.788, 8.223, 12.042], [9.132, 2.937, 5.849], [0.816, 5.0, 5.773], [6.099, 10.469, 7.996], [2.259, 8.0, 10.261], [6.217, 2.586, 6.12], [9.75, 4.507, 8.238], [1.834, 6.625, 12.585], [9.269, 3.171, 7.453], [0.504, 5.069, 7.371], [4.152, 6.164, 6.061], [0.719, 6.55, 5.208], [4.408, 9.437, 10.192], [3.755, 4.588, 6.292], [3.702, 4.886, 12.59], [2.544, 9.824, 8.366], [3.454, 4.271, 7.856], [0.444, 8.644, 12.097], [7.463, 6.754, 8.378], [5.449, 3.048, 12.285], [7.592, 1.74, 11.89], [3.888, 0.28, 6.372], [4.923, 3.544, 5.793], [3.31, 8.707, 9.251], [9.679, 10.195, 7.648], [3.392, 1.42, 21.965], [2.369, 3.092, 23.787], [10.143, 3.084, 23.981], [3.773, 8.333, 24.277], [2.401, 1.335, 25.738], [7.653, 1.335, 25.738], [7.537, 6.521, 21.693], [1.028, 4.828, 21.801], [10.137, 6.58, 23.986], [7.647, 4.834, 25.752], [6.256, 5.141, 21.019], [2.939, 3.013, 19.84], [2.876, 5.189, 18.748], [8.732, 6.651, 20.074], [9.02, 4.83, 24.277], [2.397, 4.832, 25.747], [-0.038, 1.329, 25.796], [8.798, 8.271, 22.145], [2.36, 6.578, 23.79], [6.313, 8.162, 21.392], [7.61, 6.578, 23.791], [4.465, 4.69, 20.218], [7.62, 3.094, 23.791], [10.144, 10.078, 23.978], [3.987, 6.226, 16.342], [2.415, 3.764, 16.789], [1.111, 3.083, 25.369], [7.65, 8.331, 25.742], [5.436, 10.016, 18.916], [5.208, 8.338, 25.807], [5.683, 10.85, 17.121], [2.754, 0.826, 16.379], [3.186, 10.048, 20.112], [8.912, 5.085, 22.181], [3.773, 4.834, 24.276], [6.362, 3.086, 25.374], [4.889, 10.083, 23.985], [7.478, 9.382, 17.267], [5.603, 2.882, 20.285], [8.26, 4.412, 17.058], [5.654, 4.539, 18.221], [0.328, 4.376, 18.332], [0.974, 8.338, 21.826], [-0.042, 8.332, 25.802], [4.477, 1.2, 20.069], [5.213, 1.334, 25.799], [9.025, 8.329, 24.274], [5.206, 4.834, 25.805], [7.407, 9.913, 21.719], [3.779, 1.336, 24.273], [2.398, 8.331, 25.744], [6.357, 6.583, 25.377], [4.894, 3.087, 23.984], [9.875, 4.844, 20.423], [4.886, 6.586, 23.99], [4.657, 8.568, 20.282], [2.367, 10.082, 23.788], [2.144, 6.598, 21.627], [2.044, 10.092, 21.739], [1.641, 9.602, 16.394], [1.11, 10.079, 25.369], [8.696, 1.194, 21.92], [7.619, 10.082, 23.789], [1.912, 2.988, 21.774], [-0.044, 4.83, 25.803], [9.03, 1.33, 24.271], [6.36, 10.083, 25.371], [1.323, 6.705, 16.762], [6.802, 2.033, 17.226], [1.106, 6.578, 25.373], [3.238, 7.989, 18.31], [10.035, 8.233, 20.342], [2.818, 6.537, 17.498], [2.011, 2.002, 15.118], [9.662, 10.766, 16.572], [9.245, 1.598, 19.035], [8.66, 9.898, 20.177], [1.353, 1.751, 17.94], [0.398, 2.848, 20.316], [1.857, 4.722, 14.401], [2.017, 3.497, 15.154], [4.083, 1.381, 17.935], [1.727, 3.401, 18.347], [10.137, 8.507, 18.194], [3.522, 4.618, 21.998], [9.867, 1.088, 20.48], [4.481, 10.913, 15.6], [3.878, 6.666, 20.476], [5.671, 10.656, 21.274], [6.477, 7.95, 17.219], [7.184, 6.73, 16.324], [5.961, 7.362, 18.78], [0.572, 10.236, 20.122], [5.126, 8.618, 16.414], [8.293, 3.782, 19.96], [6.05, 4.096, 15.509], [3.516, 8.476, 22.128], [6.91, 3.745, 20.497], [0.794, 1.248, 22.051], [-0.1, 9.269, 16.639], [0.797, 6.604, 20.062], [9.776, 8.331, 15.411], [6.705, 3.813, 17.017]]}, "run_times": ["melt and quench of 2 cells with the learned potential PET-MAD, 64 runs (175 atoms): 2,237 to 7,540 s each on 4 vCPUs (AMD EPYC, Intel Xeon).", "r²SCAN relaxation, 126 runs (175 atoms): 213 to 1,659 s each on 16 vCPUs (AMD EPYC, Intel Xeon).", "HSE06 single point, 3 runs (175 atoms): 982 to 1,616 s each on 16 vCPUs (AMD EPYC, Intel Xeon)."]}